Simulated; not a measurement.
{"formula": "SrCuAu2", "space_group": "R-3m", "property": "Mössbauer parameters", "of": {"nucleus": "197Au"}, "method": {"name": "r²SCAN", "program": "dft", "known_error": "Those of linear gold(I) were 11 to 38% too small, and those of square-planar gold(III) up to 1.9 mm/s off, most of all where the measured one is near zero."}, "notes": ["Spin–orbit coupling is left out, which can move the gradients at and beside Au. In our tests it moved some heavy elements' by next to nothing, and Bi's in Bi₂Se₃ by over half.", "The line was fitted to shifts from −1.47 to +2.45 mm/s, so one outside that range may be further off."], "values": {"sites": {"Au": {"isomer_shift_mm_per_s": null, "quadrupole_splitting_mm_per_s": 2.14, "Vzz_1e21_V_per_m2": 20.1, "asymmetry": 0, "Vzz_axis": "along c"}}}, "structure": {"cell": {"a": 4.457, "c": 15.803}, "sites": [["Sr", "3a", 0, 0, 0], ["Cu", "3b", 0, 0, 0.5], ["Au", "6c", 0, 0, 0.2055]], "relaxed_in": "r²SCAN", "starting_structure": "a calculated one from the Alexandria database"}, "ground_state": {"method": "r²SCAN", "program": "dft", "energy_above_hull_meV_per_atom": 98, "magnetic_order": "none"}, "notes_on_the_results": {"notes": ["The parameters are for atoms at rest. Velocities are for the γ ray of 77.3 keV. The splitting has the sign of eQVzz, for the ground level's tabulated quadrupole moment Q of +547 mb (Stone, IAEA, INDC(NDS)-0833, 2021).", "At Au the isomer shift comes out as +4.95 mm/s.", "By Löwdin's projections in the DFT code, Au's d orbitals hold 9.73 electrons, and dxy + dx²−y² − (dxz + dyz)/2 − dz² is −0.02, with z along the axis of Vzz. These counts move charge from anions to cations, so they compare only between sites with like neighbours, and to about 0.03 electron. A positive imbalance makes Vzz more positive, but uneven p orbitals, which aren't counted, often outweigh it.", "The isomer shift is against a source in Pt, from the density at the nucleus by a straight line that is fitted to the measured shifts of 12 sites. It misses those by nearly a fifth of their range, so the shift isn't given as a value."]}, "run_times": {"this_property": ["r²SCAN single point with electric field gradients (4 atoms, 12,800 k-points): 2.5 min on 4 vCPUs (Intel Xeon).", "r²SCAN single point with electric field gradients on a coarser k-mesh as a check (4 atoms, 5,324 k-points): 29 s on 4 vCPUs (Intel Xeon).", "r²SCAN single point (4 atoms, 2,560 k-points): 36 s on 4 vCPUs (Intel Xeon).", "Together these used 14 vCPU-minutes."]}}